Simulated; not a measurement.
{"formula": "VCoNi", "space_group": "Cmcm", "property": "relaxed structure and formation energy", "method": {"name": "r²SCAN", "program": "dft", "known_error": "On magnetic metals in our tests, it missed measured formation enthalpies by 0.08 eV per atom and volumes by 2% on average. Its competing phases and elements may have used any of our builds. Put on one zero, their energies agreed within 0.13 meV per atom in nine of ten, but about one magnetic run in fifty ended in another state."}, "notes": ["A learned potential took the relaxation's first steps, and DFT finished it. No distortion of lower symmetry was looked for, except any that an order of spins or orbitals brings, so the crystal may be unstable against one.", "The hull is built from a list of measured and predicted phases of these elements, in the same method. Most of those were relaxed by a learned potential and then loosely by DFT, which in a few left the potential's cell as it was.", "In our tests the cohesive energies of 22 transition metals missed by 0.4 eV per atom on average, and a compound carries its elements' errors in proportion.", "The states at the Fermi level are averaged over about 0.1 eV.", "The formation energy is relative to bcc V, ferromagnetic fcc Co (lower in r²SCAN than its usual form) and ferromagnetic fcc Ni.", "Our list of phases has no other structure of this formula, so none was compared.", "r²SCAN puts the magnetic metals Cr, Fe and Co too low in energy beside many of their compounds, so one that has been made can seem unstable, most of all where that element is among its competing phases. In our tests, the formation energies of CoSb, Co₂P, Zr₂Co, HfCo₂, FeGe, FeSi and Cr₃Si lay about 0.1 to 0.2 eV per atom above measured ones, but those of Pt's alloys with Cr or Fe (CrPt₃, FePt, FePt₃ and Fe₃Pt) lay about as far below.", "r²SCAN can give a metal moments that are too large, or that the real one lacks, and can choose the wrong order."], "caution": "Some of these results are doubtful; see the notes after them.", "values": {"formation_energy_eV_per_atom": -0.126, "energy_above_hull_meV_per_atom": 42, "cohesive_energy_eV_per_atom": 4.81, "band_gap_eV": 0.0, "states_at_fermi_level_per_eV_per_atom": 0.45, "unenhanced_sommerfeld_coefficient_mJ_per_K2_per_mol_of_atoms": 1.07, "density_g_per_cm3": 8.24, "volume_Å3_per_atom": 11.33, "magnetic_order": "antiferromagnetic", "kind_of_order_is_decided_in_this_method": true, "net_moment_μB_per_formula_unit": 0.0, "dimensions_of_bonding": 3, "is_polar": false, "nearest_neighbours_Å": {"V–Ni": 2.4, "V–Co": 2.47}, "neighbours": {"V": "4 Ni (2 at 2.40 and 2 at 2.58 Å), 6 Co (4 at 2.47 and 2 at 2.49 Å) and 4 V (2 at 2.92 and 2 at 3.07 Å)", "Co": "6 V (4 at 2.47 and 2 at 2.49 Å), 4 Ni (2 at 2.49 and 2 at 2.83 Å) and 2 Co at 2.58 Å", "Ni": "4 V (2 at 2.40 and 2 at 2.58 Å), 4 Ni at 2.46 Å and 4 Co (2 at 2.49 and 2 at 2.83 Å)"}, "lowest_mixture_of_other_formulas": [{"formula": "VCo", "space_group": "Pm-3m", "share_of_atoms": 0.444, "formation_energy_eV_per_atom": -0.155, "structure_is_from": "the Materials Project"}, {"formula": "VNi3", "space_group": "I4/mmm", "share_of_atoms": 0.444, "formation_energy_eV_per_atom": -0.223, "structure_is_from": "the Materials Project"}, {"formula": "Co", "share_of_atoms": 0.111}], "energy_above_that_mixture_meV_per_atom": 42}, "structure": {"cell": {"a": 3.065, "b": 11.542, "c": 3.843}, "sites": [["V", "4c", 0, 0.0952, 0.25], ["Co", "4c", 0, 0.4252, 0.25], ["Ni", "4c", 0, 0.7551, 0.25]], "relaxed_in": "r²SCAN", "before_relaxation": {"source": "a calculated one from the Alexandria database", "space_group": "Cmcm", "cell": {"a": 2.619, "b": 12.903, "c": 4.035}, "sites": [["V", "4c", 0, 0.1035, 0.25], ["Co", "4c", 0, 0.4402, 0.25], ["Ni", "4c", 0, 0.773, 0.25]]}}, "notes_on_the_results": {"notes": ["The crystal's relaxation moved far from the starting structure.", "Against the structure on which the magnetic orders were first compared, the lowest one's relaxation strains the crystal by up to 3.7% and shifts atoms by up to 0.12 Å."]}, "run_times": {"relaxation_and_ground_state": ["The learned potential PET-OMat, first guess at the structure, which DFT may not use (6 atoms): 9 s on 4 vCPUs (Intel Xeon).", "r²SCAN single point, 12 runs: from 9 s (6 atoms, 480 k-points, light settings) to 25 s (12 atoms, 240 k-points, spin-polarised, light settings) on 4 vCPUs (AMD EPYC), summing to 3.1 min.", "r²SCAN single point, 11 runs (spin-polarised): from 7 s (12 atoms, 288 k-points, light settings) to 23 s (6 atoms, 1,536 k-points) on 16 vCPUs (AMD EPYC), summing to 2.6 min.", "r²SCAN relaxation, 6 runs (spin-polarised): from 9 s (6 atoms, 576 k-points, 4 steps) to 33 s (12 atoms, 288 k-points, 7 steps) on 16 vCPUs (AMD EPYC), summing to 2.6 min.", "r²SCAN relaxation, 2 runs (6 atoms, 576 k-points): 13 s (2 steps) and 20 s (8 steps) on 4 vCPUs (AMD EPYC).", "r²SCAN single point with band energies (6 atoms, 1,536 k-points, bands at 506 k-points, spin-polarised): 28 s on 16 vCPUs (AMD EPYC).", "Together these used 1.8 vCPU-hours."]}}